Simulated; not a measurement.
{"formula": "SrO", "space_group": "Fm-3m", "property": "barrier to an ion's migration", "of": {"ion": "O", "charge": -2, "mechanism": "vacancy", "path": "the easiest"}, "method": {"name": "HSE06 in a supercell, on paths from nudged elastic bands in the learned potential PET-MAD", "program": "The DFT code, with UPET 0.3.1 and ASE 3.30 for the paths", "known_error": "In our tests on 21 barriers of charged defects in insulators, nearly all of them vacancies, HSE06 missed the measured one by 0.16 eV on average and was too low in 17, where r²SCAN missed by 0.13 eV."}, "notes": ["The barrier is the least energy, above the lowest form of one isolated vacancy, at which the hops that were found join into an endless path. The energy to make the vacancy, its binding to other defects, and zero-point motion are left out.", "The supercell has 54 atoms and repeats every 10.9 Å, with the crystal's lattice held. The vacancy is made by removing O²⁻, against a uniform background charge, so no polaron goes with it. The lattice is r²SCAN's, and HSE06's own could give another barrier. The potential has no notion of charge, so its own energies may be those of another charge.", "The potential's own values come from structures that the learned potential PET-MAD relaxed and DFT didn't. The potential was trained on r²SCAN, and has no notion of charge.", "HSE06 samples the supercell's whole zone with one special k-point.", "Within one search, any second potential only recalculates the energies, with no atom moved, and its figures aren't given here.", "Fixed settings of the search for hops, unless a run says otherwise: BFGS relaxes the defect's forms to 0.015 eV/Å or for 150 steps, whichever comes first. A band starts with 5 to 9 images between its ends, and has springs of 1 eV/Å² and the improved tangent. FIRE moves it to 0.3 eV/Å or for 25 steps, and then, with its top image climbing and looser limits for the others, to 0.04 eV/Å or for 80 steps. A band that passes a resting place is split there. A top image that hasn't settled is then moved on its own, by BFGS. A hop is given up if its ends relax to other places, if over 0.12 eV/Å is left on its top image, or if an atom jumps over 2.2 Å between images. In a larger cell BFGS relaxes each form and saddle to 0.01 eV/Å or for 110 steps, with a saddle kept from moving along its band. Any band still running 120 minutes into the search is stopped, and so is any relaxation at 180 minutes.", "Fixed settings of DFT's correction of a hop: it takes up to 10 quasi-Newton steps, which start from the potential's force constants and move no atom over 0.2 Å. They end once the next is predicted to change the energy by under 0.02 eV, or 0.06 after the last that is allowed, and that change is added. A saddle whose first forces reach 0.15 eV/Å (rms) is also tested by a step off it, if any step is left. HSE06 takes its own such steps after the semilocal functional's, from that one's geometry and force constants wherever it has settled the cell.", "The remaining notes are on the crystal's structure and ground state.", "The gap in r²SCAN is typically 20 to 30% too narrow, by our tests."], "caution": "Some of these results are doubtful; see the notes after them.", "values": {"barrier_eV": 1.59, "path_crosses_the_crystal": "in all three directions", "hops_calculated_in_DFT": [{"between": "two O sites", "length_Å": 3.65, "direction": "along ⟨110⟩", "saddle_above_the_lowest_form_eV": 1.59}], "neighbours_of_the_moving_ion": {"at_the_limiting_saddle": "2 Sr at 2.24 Å, 2 more Sr at 2.78 Å and 4 O at 3.07 to 3.48 Å", "nearest_other_atom_there": "Sr at 3.43 Å", "nearest_Sr_there_had_they_not_moved": "1.85 Å", "nearest_Sr_when_it_is_on_its_lattice_site": "6 at 2.58 Å"}, "by_the_learned_potential_alone": {"barrier_without_size_correction_eV": null, "energies_along_the_limiting_hop_without_size_correction_eV": [0.0, 0.38, 1.26, 2.02, 2.32, 2.07, 1.34, 0.41, 0.0], "limiting_hop_bows_by_Å": 0.5}}, "structure": {"cell": {"a": 5.16}, "sites": [["Sr", "4a", 0, 0, 0], ["O", "4b", 0.5, 0.5, 0.5]], "relaxed_in": "r²SCAN", "starting_structure": "a measured one from the Crystallography Open Database"}, "ground_state": {"method": "r²SCAN", "program": "dft", "energy_above_hull_meV_per_atom": 0, "magnetic_order": "none"}, "notes_on_the_results": {"notes": ["The barrier isn't corrected for the strain between the defect and its periodic copies, which is often worth 0.1 eV. The potential's correction, from a cell of 324 atoms (19.0 Å), wasn't applied, since the potential is too far from HSE06 here. By a sum over point charges, the charge's interaction with its copies makes the barrier too high by about 0.9 eV divided by the static permittivity, which wasn't calculated.", "For comparison, r²SCAN by the DFT code puts the limiting saddle 1.65 eV above the same form of the vacancy, in the same supercell, where HSE06 has 1.59.", "On the vacancy and the saddle as r²SCAN had relaxed them, HSE06 found forces of 0.09 and 0.07 eV/Å (rms), so small that the gain from relaxing was only estimated.", "The potential's own barrier has no value, since the top of a hop that may decide the barrier changes from 2.32 to 1.75 eV between supercells of 54 and 324 atoms. Taken as they stand, its energies give 2.32 eV in this supercell.", "The search follows a limited number of forms and hops, and can miss a lower path. Of 2 candidate hops, 1 was followed to a saddle.", "The remaining notes are on the crystal's structure and ground state.", "Learned potentials relaxed some other structures of this formula and put them higher, and DFT didn't calculate them, so one may still be lower."]}, "run_times": {"this_property": ["HSE06 single point, 3 runs: from 4 s (2 atoms, 5×5×5 k-mesh) to 33 s (53 atoms, 1 k-point, charged cell) on 16 vCPUs, summing to 68 s.", "r²SCAN single point, 7 runs: from 5 s (2 atoms, 5×5×5 k-mesh) to 29 s (53 atoms, 1 k-point, charged cell) on 4 vCPUs (Intel Xeon), summing to 2.5 min.", "The learned potential PET-MAD, relaxations and nudged elastic bands for a vacancy's hops (53 atoms, at least 1 path, minima and saddles relaxed again with 323 atoms): 1.7 min on 16 vCPUs (Intel Xeon).", "The learned potential PET-MAD, finite-difference Hessian to precondition DFT's steps, 2 runs (53 atoms): 26 to 27 s each on 4 vCPUs (AMD EPYC).", "Together these used 59 vCPU-minutes."]}}